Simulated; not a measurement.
{"formula": "Mg2GeSe4", "space_group": "Pnma", "property": "point defect", "of": {"defect": "Mn on Mg's site", "site": ["Mg", "4a", 0, 0, 0]}, "method": {"name": "HSE06 supercell at one k-point, with the atoms held where r²SCAN left them after a search in PBEsol, and corrected for its size", "program": "VASP 6.6.1, with our DFT code for the band gap and the permittivities, and pydefect 0.10.1 for the correction", "known_error": "Twelve levels of V to Ni in five semiconductors, none an oxide or halide, lay 0.2 eV too near the valence band on average and up to 0.75."}, "notes": ["VASP then ran HSE06 on five of the defect's structures and on the perfect cell, with the atoms held. Those are the states that were stable in r²SCAN or might become so, with any other spin that lay lowest in PBEsol but that neither of the two could hold, and the hybrid hasn't tested any other charge. The valence-band top is the perfect cell's highest level, moved by r²SCAN's step from its k-point to the true top, and the gap of 2.4 eV is HSE06's by our DFT code.", "Where Mn has a partly filled d or f shell, its levels are less sure, since its structures and spins come from semilocal functionals, and a hybrid too can misplace such a shell.", "Only the nearest neighbours are listed, so longer bonds may be left out.", "The remaining notes are on the crystal's structure and ground state.", "The gap in r²SCAN is typically 20 to 30% too narrow, by our tests."], "caution": "Some of these results are doubtful; see the notes after them.", "values": {"host_band_gap_eV": 2.43, "stable_charges": [1, 0], "transition_levels": [{"charges": "+1/0", "above_valence_band_eV": 0.33, "below_conduction_band_eV": 2.1}]}, "structure": {"cell": {"a": 13.503, "b": 7.856, "c": 6.341}, "sites": [["Mg", "4a", 0, 0, 0], ["Mg", "4c", 0.2312, 0.25, 0.4968], ["Ge", "4c", 0.4116, 0.25, 0.9108], ["Se", "4c", 0.0709, 0.25, 0.748], ["Se", "4c", 0.4073, 0.25, 0.2787], ["Se", "8d", 0.168, 0.5157, 0.2458]], "relaxed_in": "r²SCAN", "starting_structure": "a calculated one from the Materials Project"}, "ground_state": {"method": "r²SCAN", "program": "our DFT code", "energy_above_hull_meV_per_atom": 0, "magnetic_order": "none"}, "notes_on_the_results": {"notes": ["Charges from +3 to −1 were calculated, in a supercell of 56 atoms whose images lie 10.1 Å apart. There, at one mean-value k-point, away from Γ, VASP relaxed 30 defect structures with PBEsol, and then, with r²SCAN, the best at each charge that the defect held. A relaxation stops, often at its first step in the second functional, once it is predicted to gain under 4 meV more in the first or 8 meV in the second, and that gain is counted. One that runs out of steps may have up to 50 meV left. The size correction (after Kumagai and Oba) uses a static permittivity of 9.8 to 11.5 by axis. Of two sites it is on the one that is lowest at a charge of +3, by 0.17 eV in PBEsol. Its other charges were started only there, and on another site its levels may differ.", "As the Fermi level rises through the gap, the defect's charge goes from +1 to 0. (+1/0) lies 0.33 eV above the valence-band top and 2.10 eV below the conduction-band bottom. No negative state was found to be stable in the gap (though the crossing (0/−1) lies only 0.36 eV inside the conduction band).", "Counting from the valence-band top, the study from r²SCAN's energies, in the same gap, has (+2/+1) at 0.15 eV; (+1/0) at 0.67 eV.", "At a charge of +1, with four unpaired electrons and 90% of the atoms' spin on one Mn, it has 6 Se at 2.60 to 2.73 Å, where Mg had 6 Se at 2.71 to 2.76 Å. At a charge of 0, with five unpaired electrons and 97% of the atoms' spin on one Mn, it has 6 Se at 2.70 to 2.75 Å, where Mg had 6 Se at 2.71 to 2.76 Å.", "In HSE06 some of the charge is in a band at a charge of +3, so that state is left out.", "HSE06 often makes so wide a gap too narrow, by a few tenths of an eV or, in the widest, by over 2 eV, so levels may lie further from one edge or both than is given, and one just inside the true gap may be missed.", "The remaining notes are on the crystal's structure and ground state.", "Learned potentials relaxed some other structures of this formula and put them higher, and DFT didn't calculate them, so one may still be lower."]}, "run_times": {"this_property": ["Our DFT code, r²SCAN single point (28 atoms, 18 k-points): 24 s on 4 vCPUs (AMD EPYC).", "Our DFT code, HSE06 single point with band energies (28 atoms, 18 k-points, bands at 1 k-point): 2.7 min on 32 vCPUs (AMD EPYC).", "Our DFT code, r²SCAN single point with band energies (28 atoms, 32 k-points, bands at 4 k-points): 13 s on 16 vCPUs (AMD EPYC).", "Our DFT code, r²SCAN DFPT Γ-point phonons, permittivity and Born charges with their ground state (28 atoms, 24 k-points, further k-points of its own for the field's response): 5.5 min on 16 vCPUs (AMD EPYC).", "pydefect, finite-size charge corrections, 35 runs: 2 to 4 s each on 4 vCPUs, summing to 97 s.", "Its runs, timed or not, include those on the perfect crystal, and the semilocal search for the defect's structures."]}}